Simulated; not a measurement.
{"material": "amorphous Si₅₉B₄₁ oxide", "family": "silicate glasses and oxynitrides", "design": {"base": "Si", "second": "B", "second_percent": 41, "third": null, "third_percent": 0, "fourth": null, "fourth_percent": 0, "nitrogen": 0}, "nominal_atomic_percent": {"B": 14.67, "O": 64.22, "Si": 21.11}, "method": "One cell of this glass, which learned potentials quenched from the melt and DFT then relaxed. One cell's values scatter about the glass's. Springs kept the hot anions from pairing. So fast a quench leaves more disorder than a real glass has, and the composition may really crystallise or unmix. VASP then calculated the cells in r²SCAN+rVV10 at one k-point, without spin. A cell counts as relaxed if no force is over 0.15 eV/Å. A learned potential proposes how the ions follow a strain or a field, and directions in which it slides are pinned. That can leave one cell's modulus a fifth too high. The moduli are Voigt's averages, an upper bound. Neighbours are counted within 1.32 times the cation's usual distance to its three nearest anions, and their means are over the cations. The mean bond length averages each kind of bond's median. The formation energy is from the elements' crystals and molecules, whose runs had their own cutoff and k-meshes, with no correction. The electrons' responses are plain r²SCAN's. The spectrum is of independent electrons on a finer mesh, with the empty bands raised by HSE06's shift. Tauc's line is fitted where α is 30,000 to 200,000 per cm, and no gap is given where it ends well below the cells' lowest transitions. The index is at 633 nm, from ε∞ in a finite field, with that spectrum's dispersion.", "check_against_measurements": {"summary": "Against measurements on dense films and bulk glasses of oxides and oxynitrides, this method's mean error, and its root-mean-square error in a change, were: density 1% low and 5% (45 cases); Young's modulus 18% low and 21% (29 cases); index 1% high and 3% (34 cases); dielectric constant κ 3% low and 37% (76 cases); Tauc gap 13% low and 23% (31 cases, and 1 with no value). Over amorphous materials of all sorts, they were 1% high and 2% for 50 bond lengths, and 1% high and 13% for 53 coordination numbers. No formation energy or thermal conductivity was compared.", "properties": {"density": {"bar": "met", "least_change_taken_as_resolved": "12%"}, "Young's modulus": {"bar": "missed, with an error in a change of 21% (23% among films), against a bar of 11% and 64% for predicting no change", "least_change_taken_as_resolved": "26%"}, "refractive index": {"bar": "missed, with an error in a change of 4.1% among films, against a bar of 3.5% and 19% for predicting no change", "least_change_taken_as_resolved": "7%"}, "dielectric constant κ": {"bar": "missed, with an error in a change of 37% (45% among films), against a bar of 15% and 90% for predicting no change", "least_change_taken_as_resolved": "45%"}, "Tauc gap": {"bar": "missed, with an error in a change of 23%, against a bar of 9% and 39% for predicting no change", "least_change_taken_as_resolved": "26%"}, "mean bond length": {"bar": "missed, with an error in a change of 2.7% among films, against a bar of 2% and 22% for predicting no change", "least_change_taken_as_resolved": "4%"}, "mean coordination number": {"bar": "missed, with an error in a change of 13% (15% among films), against a bar of 10% and 69% for predicting no change", "least_change_taken_as_resolved": "17%"}}}, "atoms_in_the_cell": {"B": 14, "O": 63, "Si": 21}, "density_g_per_cm3": 2.023, "youngs_modulus_gpa": 41.285, "mean_coordination": 3.571, "mean_bond_length_angstrom": 1.536, "formation_energy_ev_per_atom": -2.798, "bulk_modulus_gpa": 21.79, "shear_modulus_gpa": 17.431, "failures": [], "structure_from_the_learned_potential": {"cubic_cell_side_angstrom": 11.241, "positions_angstrom": {"B": [[11.016, 10.268, 7.17], [9.458, 6.718, 5.767], [0.224, 4.781, 0.188], [9.413, 3.157, 2.569], [3.094, 4.678, 10.492], [5.228, 4.454, 3.821], [5.103, 9.831, 0.479], [4.104, 2.546, 10.188], [10.245, 0.249, 10.569], [1.271, 10.828, 10.195], [9.777, 4.291, 6.197], [5.031, 9.824, 9.392], [8.452, 7.711, 10.491], [1.882, 9.404, 6.323]], "O": [[8.419, 6.345, 10.524], [6.872, 9.529, 3.91], [2.599, 8.838, 7.304], [8.469, 6.444, 2.674], [6.969, 3.103, 7.727], [9.974, 3.292, 6.861], [10.682, 9.076, 7.788], [7.516, 0.708, 6.932], [2.998, 1.006, 7.209], [0.135, 0.215, 9.799], [5.484, 3.152, 3.464], [0.715, 4.452, 1.436], [6.842, 0.921, 3.402], [8.069, 3.218, 2.781], [6.205, 5.393, 3.631], [9.961, 10.395, 0.091], [4.058, 4.808, 4.408], [2.359, 10.098, 2.616], [1.502, 4.465, 4.007], [6.095, 7.557, 2.268], [5.706, 10.035, 1.675], [9.861, 2.517, 1.462], [2.119, 9.077, 5.022], [11.079, 6.286, 3.057], [3.727, 3.59, 11.0], [3.61, 11.228, 4.782], [8.239, 3.679, 10.903], [8.488, 10.611, 2.145], [9.486, 1.383, 10.468], [4.562, 8.588, 9.084], [0.442, 6.04, 10.921], [8.212, 9.47, 6.955], [4.673, 4.191, 7.755], [1.775, 7.96, 1.015], [4.357, 8.894, 3.721], [3.634, 6.56, 7.82], [6.405, 4.966, 9.613], [0.971, 10.389, 6.565], [9.616, 5.375, 5.47], [8.297, 8.441, 0.401], [10.056, 8.574, 2.255], [2.09, 7.713, 9.649], [9.194, 7.034, 7.058], [5.765, 10.01, 10.545], [3.004, 5.8, 0.017], [2.419, 4.633, 6.485], [1.407, 10.463, 0.253], [5.236, 1.683, 6.12], [2.927, 2.479, 5.036], [7.423, 2.747, 5.217], [10.298, 3.776, 3.393], [4.741, 10.913, 8.618], [2.24, 10.617, 9.258], [10.796, 3.855, 10.678], [3.222, 1.59, 9.831], [8.65, 8.354, 9.312], [5.37, 2.526, 9.686], [3.795, 9.447, 0.434], [6.708, 5.352, 1.012], [10.1, 0.025, 7.024], [9.579, 7.62, 4.752], [8.779, 11.017, 4.796], [2.552, 4.627, 9.21]], "Si": [[1.82, 6.901, 11.026], [7.455, 5.089, 10.844], [0.306, 4.739, 2.979], [5.885, 3.728, 8.72], [5.735, 8.975, 2.91], [7.76, 10.839, 3.559], [9.6, 2.843, 11.14], [9.166, 8.478, 7.801], [6.954, 2.502, 3.687], [3.278, 5.001, 7.799], [2.719, 4.076, 4.983], [2.337, 9.482, 1.126], [6.765, 2.056, 6.519], [3.111, 9.87, 4.036], [3.709, 1.276, 5.769], [6.899, 6.169, 2.395], [9.794, 7.247, 3.158], [3.314, 0.435, 8.677], [9.208, 9.52, 1.213], [8.641, 10.945, 6.414], [3.198, 7.952, 8.486]]}}, "structure_relaxed_by_dft": {"cubic_cell_side_angstrom": 11.281, "positions_angstrom": {"B": [[11.049, 10.315, 7.21], [9.467, 6.733, 5.793], [0.231, 4.807, 0.195], [9.458, 3.176, 2.585], [3.106, 4.702, 10.52], [5.256, 4.458, 3.821], [5.133, 9.856, 0.478], [4.103, 2.561, 10.205], [10.28, 0.247, 10.621], [1.268, 10.86, 10.226], [9.772, 4.299, 6.24], [5.042, 9.851, 9.426], [8.479, 7.745, 10.53], [1.89, 9.457, 6.351]], "O": [[8.437, 6.378, 10.569], [6.886, 9.574, 3.934], [2.612, 8.893, 7.333], [8.505, 6.444, 2.673], [6.984, 3.112, 7.749], [9.989, 3.29, 6.883], [10.715, 9.122, 7.832], [7.538, 0.71, 6.952], [3.018, 0.983, 7.223], [0.119, 0.186, 9.829], [5.52, 3.155, 3.459], [0.719, 4.488, 1.447], [6.883, 0.92, 3.425], [8.114, 3.217, 2.81], [6.231, 5.4, 3.624], [9.995, 10.444, 0.12], [4.086, 4.803, 4.422], [2.368, 10.132, 2.623], [1.523, 4.467, 4.016], [6.138, 7.584, 2.299], [5.744, 10.047, 1.676], [9.9, 2.542, 1.47], [2.138, 9.135, 5.046], [11.124, 6.304, 3.084], [3.724, 3.604, 11.023], [3.632, 11.274, 4.784], [8.291, 3.712, 10.954], [8.523, 10.625, 2.178], [9.537, 1.396, 10.524], [4.572, 8.617, 9.101], [0.454, 6.069, 10.965], [8.25, 9.51, 6.987], [4.698, 4.235, 7.789], [1.794, 8.002, 1.002], [4.371, 8.938, 3.719], [3.62, 6.594, 7.824], [6.435, 4.969, 9.654], [0.96, 10.426, 6.592], [9.589, 5.381, 5.514], [8.329, 8.483, 0.398], [10.083, 8.583, 2.262], [2.101, 7.744, 9.674], [9.236, 7.075, 7.085], [5.789, 10.016, 10.578], [3.012, 5.83, 0.004], [2.444, 4.638, 6.501], [1.419, 10.507, 0.249], [5.255, 1.68, 6.146], [2.949, 2.486, 5.063], [7.435, 2.755, 5.237], [10.346, 3.805, 3.404], [4.744, 10.951, 8.668], [2.24, 10.66, 9.288], [10.845, 3.874, 10.729], [3.222, 1.603, 9.841], [8.682, 8.382, 9.346], [5.37, 2.54, 9.696], [3.813, 9.506, 0.44], [6.732, 5.38, 1.009], [10.127, 0.031, 7.065], [9.594, 7.623, 4.762], [8.809, 11.049, 4.827], [2.572, 4.661, 9.232]], "Si": [[1.831, 6.938, 11.057], [7.487, 5.111, 10.883], [0.322, 4.758, 2.996], [5.908, 3.745, 8.745], [5.761, 9.005, 2.925], [7.793, 10.873, 3.588], [9.645, 2.861, 11.185], [9.202, 8.514, 7.838], [6.988, 2.505, 3.7], [3.292, 5.028, 7.818], [2.742, 4.084, 4.996], [2.351, 9.529, 1.124], [6.785, 2.06, 6.542], [3.123, 9.913, 4.045], [3.728, 1.273, 5.787], [6.929, 6.185, 2.399], [9.825, 7.255, 3.168], [3.316, 0.432, 8.703], [9.24, 9.548, 1.226], [8.672, 10.99, 6.447], [3.204, 7.987, 8.503]]}}, "run_times": ["melt and quench on the learned potential PET-MAD-S 1.6 (with VASP's single points, to correct its pressure), 2 runs (98 atoms): 6,881 to 7,261 s each on 4 vCPUs (AMD EPYC).", "r²SCAN+rVV10 relaxation in VASP, 6 runs (98 to 103 atoms): 209 to 1,478 s each on 16 vCPUs (AMD EPYC, Intel Xeon).", "r²SCAN response to a field in VASP, 4 runs (98 to 103 atoms): 693 to 1,328 s each on 16 vCPUs (AMD EPYC, Intel Xeon).", "r²SCAN response to a field in VASP (again, by damped steps, as the Born charges had missed their sum rule), 3 runs (98 to 103 atoms): 842 to 2,381 s each on 16 vCPUs (AMD EPYC, Intel Xeon).", "r²SCAN+rVV10 force constants in VASP, 4 runs (98 to 103 atoms): 321 to 613 s each on 16 vCPUs (AMD EPYC, Intel Xeon).", "r²SCAN+rVV10 elastic constants in VASP, 6 runs (98 to 103 atoms): 625 to 2,068 s each on 16 vCPUs (AMD EPYC, Intel Xeon).", "HSE06 levels in VASP, 4 runs (98 to 103 atoms): 84 to 139 s each on 16 vCPUs (AMD EPYC).", "r²SCAN optical spectrum in VASP, 4 runs (98 to 103 atoms): 345 to 473 s each on 16 vCPUs (AMD EPYC, Intel Xeon).", "melt and quench on the learned potential PET-MAD-S 1.6, 4 runs (98 to 103 atoms): 3,128 to 8,639 s each on 4 vCPUs (AMD EPYC, Intel Xeon)."]}